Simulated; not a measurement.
{"formula": "NiTa2O6", "space_group": "P4_2/mnm", "property": "Raman spectrum", "method": {"name": "harmonic modes at Γ, from force constants by displacements in r²SCAN+U, and Raman tensors by perturbation theory in PBEsol, with Placzek's formula for a powder's areas at 532 nm and 300 K, off resonance", "program": "The DFT code, with our own scripts for the modes, their symmetries and their areas", "known_error": "In our tests on 11 magnets with a gap, ten of them with a U, half of 62 measured Raman lines were met within 1.2%, and nine in ten within 3.8%."}, "notes": ["Strongest means of largest area. Widths aren't calculated, and a narrow line may stand taller.", "At third order the DFT code takes a magnet only in a GGA without a U, whose gap is usually far too narrow, and the response may then be several times too large. So the lines' areas, the permittivity and any longitudinal frequency are unsettled, and nothing that rests on them counts as a value.", "The magnetic order has less symmetry than the atoms, and the modes are averaged over its domains, so any splitting that it causes is left out.", "Scattering by magnons is left out.", "The values leave out spin–orbit coupling.", "The remaining notes are on the crystal's structure and ground state.", "In our tests on oxides of divalent Mn or Ni, the gap in r²SCAN with a U was mostly too narrow, by up to 1.8 eV.", "r²SCAN+U can choose the wrong magnetic order, or give one to a crystal that really has none."], "caution": "Some of these results are doubtful; see the notes after them.", "values": {"lines_allowed_by_symmetry": 16, "strongest_line_cm-1": null, "strongest_line_percent_of_area": null, "strongest_line_efficiency_1e-9_per_cm_per_sr": null, "total_efficiency_1e-9_per_cm_per_sr": null, "lines": [{"frequency_cm-1": 28, "symmetry": "Eg", "area_percent_of_strongest": null, "kinetic_energy_and_motion": "Ta 99%"}, {"frequency_cm-1": 135, "symmetry": "B1g", "area_percent_of_strongest": null, "kinetic_energy_and_motion": "O 100%"}, {"frequency_cm-1": 178, "symmetry": "Eg", "area_percent_of_strongest": null, "kinetic_energy_and_motion": "Ta 75%, O 25%"}, {"frequency_cm-1": 214, "symmetry": "B2g", "area_percent_of_strongest": null, "kinetic_energy_and_motion": "Ta 86%"}, {"frequency_cm-1": 239, "symmetry": "Eg", "area_percent_of_strongest": null, "kinetic_energy_and_motion": "O 80%, Ta 20%"}, {"frequency_cm-1": 241, "symmetry": "A1g", "area_percent_of_strongest": null, "kinetic_energy_and_motion": "Ta 98%"}, {"frequency_cm-1": 332, "symmetry": "B1g", "area_percent_of_strongest": null, "kinetic_energy_and_motion": "O 100%"}, {"frequency_cm-1": 415, "symmetry": "Eg", "area_percent_of_strongest": null, "kinetic_energy_and_motion": "O 94%; stretches Ni–O"}, {"frequency_cm-1": 443, "symmetry": "Eg", "area_percent_of_strongest": null, "kinetic_energy_and_motion": "O 100%; stretches Ta–O"}, {"frequency_cm-1": 480, "symmetry": "A1g", "area_percent_of_strongest": null, "kinetic_energy_and_motion": "O 99%; stretches Ni–O"}, {"frequency_cm-1": 536, "symmetry": "B2g", "area_percent_of_strongest": null, "kinetic_energy_and_motion": "O 94%; stretches Ni–O"}, {"frequency_cm-1": 572, "symmetry": "Eg", "area_percent_of_strongest": null, "kinetic_energy_and_motion": "O 100%; stretches Ta–O"}, {"frequency_cm-1": 643, "symmetry": "A1g", "area_percent_of_strongest": null, "kinetic_energy_and_motion": "O 100%; stretches Ta–O"}, {"frequency_cm-1": 688, "symmetry": "B2g", "area_percent_of_strongest": null, "kinetic_energy_and_motion": "O 94%; stretches Ta–O and Ni–O"}, {"frequency_cm-1": 690, "symmetry": "A1g", "area_percent_of_strongest": null, "kinetic_energy_and_motion": "O 99%; stretches Ta–O and Ni–O"}, {"frequency_cm-1": 886, "symmetry": "B2g", "area_percent_of_strongest": null, "kinetic_energy_and_motion": "O 99%; stretches Ta–O"}], "optical_modes_by_where_symmetry_allows_them": {"Raman": "4A1g + 2B1g + 4B2g + 6Eg", "infrared": "4A2u + 8Eu", "neither Raman nor infrared": "A1u + 2A2g + 5B1u + B2u"}, "mean_electronic_permittivity_in_PBEsol": null}, "structure": {"cell": {"a": 4.73, "c": 9.114}, "sites": [["Ni", "2a", 0, 0, 0], ["Ta", "4e", 0, 0, 0.3314], ["O", "4f", 0.31, 0.31, 0], ["O", "8j", 0.2971, 0.2971, 0.3255]], "relaxed_in": "r²SCAN+U (U = 2.4 eV on Ni)", "starting_structure": "a measured one from the Crystallography Open Database"}, "ground_state": {"method": "r²SCAN+U", "program": "dft", "energy_above_hull_meV_per_atom": 0, "magnetic_order": "antiferromagnetic"}, "notes_on_the_results": {"notes": ["Its lines under 50 cm⁻¹ aren't counted among the strongest, in the shares or in the efficiencies. They lie close to the laser's own line, and their areas go nearly as the inverse square of an unsure frequency. As calculated, and in percent of the strongest line above 50 cm⁻¹, the area is 27 at 28 cm⁻¹.", "By the unsettled areas, the line of largest area above 50 cm⁻¹, at 690 cm⁻¹ and of symmetry A1g, has an efficiency of 1811 × 10⁻⁹ per cm and steradian, and 56% of the area of all the lines above 50 cm⁻¹. Together, they have 3232 in the same unit.", "With a least direct gap of only 1.28 eV in PBEsol, the Raman strengths are rough, and in our test a gap of 1.2 eV gave ZnO the wrong strongest line. They grow fast as a gap narrows, so any error in the gap shows in them, and a laser of 2.33 eV that is near the real gap, or above it, gives other strengths, by resonance.", "A separate calculation of its harmonic spectrum, by frozen waves, found no imaginary mode at its own wavevectors."]}, "run_times": {"this_property": ["r²SCAN+U finite-difference Γ-point phonons with their ground state (36 atoms, 24 k-points, spin-polarised): 37 min on 16 vCPUs (AMD EPYC).", "PBEsol single point (36 atoms, 24 k-points, spin-polarised): 34 s on 4 vCPUs (AMD EPYC).", "PBEsol single point (36 atoms, 90 k-points, spin-polarised): 34 s on 16 vCPUs (AMD EPYC).", "PBEsol DFPT Raman tensors and χ⁽²⁾ with their ground state (36 atoms, 45 k-points, 128-point k-mesh for the field's response in a reduced basis, spin-polarised): 49 min on 16 vCPUs (AMD EPYC).", "PBEsol single point with band energies, 3 runs (36 atoms, 90 k-points, spin-polarised): from 47 s (bands at 29 k-points) to 69 s (bands at 56 k-points) on 16 vCPUs (AMD EPYC), summing to 2.8 min.", "Together these used 24 vCPU-hours."]}}